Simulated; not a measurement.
{"formula": "LuTaO4", "space_group": "C2/c", "property": "point defect", "of": {"defect": "Ta on Lu's site"}, "method": {"name": "DD-RSH-CAM supercell at one k-point, with the atoms held where r²SCAN left them after a search in PBEsol, and corrected for its size", "program": "VASP 6.6.1, with our DFT code for the band gap and the permittivities, and pydefect 0.10.1 for the correction", "known_error": "This sort of defect wasn't checked systematically, but donors' levels deeper than 0.1 eV were 0.4 eV from measured ones on average, and anion vacancies' 0.2 eV."}, "notes": ["Charges from +2 to −4 were calculated, in a supercell of 60 atoms whose images lie 9.7 Å apart. There, at one mean-value k-point, away from Γ, VASP relaxed 27 defect structures with PBEsol, and then, with r²SCAN, the best at each charge that the defect held. A relaxation stops, often at its first step in the second functional, once it is predicted to gain under 4 meV more in the first or 8 meV in the second, and that gain is counted. One that runs out of steps may have up to 50 meV left. The size correction (after Kumagai and Oba) uses a static permittivity of 14 to 29 by axis.", "Where Ta has a partly filled d or f shell, its levels are less sure, since its structures and spins are r²SCAN's, and a hybrid too can misplace such a shell.", "The remaining notes are on the crystal's structure and ground state.", "In a wide-gap oxide of Ti, V, Nb, Ta, Mo or W, the gap in r²SCAN is typically 0 to 15% below the measured edge of absorption, by our tests."], "caution": "Some of these results are doubtful; see the notes after them.", "values": {"host_band_gap_eV": 6.93, "stable_charges": null, "transition_levels": [{"charges": "+2/+1", "above_valence_band_eV": 4.46, "below_conduction_band_eV": 2.48}, {"charges": "+1/-1", "above_valence_band_eV": null, "below_conduction_band_eV": null}, {"charges": "-1/-4", "above_valence_band_eV": null, "below_conduction_band_eV": null}]}, "structure": {"cell": {"a": 6.918, "b": 10.831, "c": 5.025, "beta": 131.04}, "sites": [["Lu", "4e", 0, 0.1314, 0.25], ["Ta", "4e", 0, 0.6033, 0.25], ["O", "8f", 0.1612, 0.2887, 0.6608], ["O", "8f", 0.246, 0.4684, 0.2173]], "relaxed_in": "r²SCAN", "starting_structure": "a calculated one from the Materials Project"}, "ground_state": {"method": "r²SCAN", "program": "our DFT code", "energy_above_hull_meV_per_atom": 0, "magnetic_order": "none"}, "notes_on_the_results": {"notes": ["VASP then ran DD-RSH-CAM on seven of the defect's structures and on the perfect cell, with the atoms held. Those are the states that were stable in r²SCAN or might become so, and the hybrid hasn't tested any other charge. The valence-band top is the perfect cell's highest level, moved by r²SCAN's step from its k-point to the true top, and the gap of 6.9 eV is DD-RSH-CAM's by our DFT code. These values leave out spin–orbit coupling, which narrows the ground state's gap by 0.05 eV. DD-RSH-CAM's share of exact exchange falls from 100% at short range to 23% at long range, which is the inverse of the crystal's electronic permittivity, and is half way between at 0.3 Å. Where a band edge is made of d levels whose shell isn't full, DD-RSH-CAM's gap can be far too wide: by 1 to 3 eV in the monoxides from MnO to NiO (Liu et al., 2020, J. Phys.: Condens. Matter 32, 015502). In our tests it is 0.7 eV too wide in TiO₂, whose shell is empty, and in LiCoO₂, whose cobalt has no moment, it is 6.5 eV where HSE06 gives 4.2.", "The study in r²SCAN has these doubts. The closed shell at a charge of −2 came out unstable beside a stable open one, from whose structure it wasn't started. So a lower form or spin of it may have been missed, and its energy and levels aren't settled. The hybrid ran only on its structures, so a level beside a charge of −2 isn't settled here either.", "At a charge of 0 it was run only without spin, between two states that have spin. So a lower state there may have been missed, and the level that skips it isn't settled.", "As the Fermi level rises through the gap, the defect's charge seems to go from +2 to +1, then −1, then −4. (+2/+1) lies 4.46 eV above the valence-band top and 2.48 eV below the conduction-band bottom. (+1/−1) isn't settled, and came out 5.83 eV above the valence-band top and 1.10 eV below the conduction-band bottom. It takes more than one electron at once (negative U), and there the charge 0 lies 0.21 eV higher. (−1/−4) isn't settled, and came out 6.36 eV above the valence-band top and 0.57 eV below the conduction-band bottom. It takes more than one electron at once (negative U), and there the charge −2 lies 0.45 eV higher and −3 lies 0.10 eV higher.", "Counting from the valence-band top, the study from r²SCAN's energies, in HSE06's gap of 5.7 eV, has (+2/+1) at 3.99 eV; (+1/0) at 4.98 eV; (0/−1) at 5.10 eV; (−1/−4) at 5.53 eV. That puts (+2/+1) 1.73 eV, (+1/0) 0.74 eV, (0/−1) 0.62 eV and (−1/−4) 0.19 eV below HSE06's conduction-band bottom. Not all of that study's levels are settled.", "At a charge of +2, it has 8 O at 2.04 to 2.29 Å, where Lu had 8 O at 2.25 to 2.42 Å. At a charge of +1, with one unpaired electron and 91% of the atoms' spin on one Ta, it has 8 O at 2.14 to 2.29 Å, where Lu had 8 O at 2.25 to 2.42 Å. At a charge of −1, with one unpaired electron and 90% of the atoms' spin on three Ta, it has 8 O at 2.03 to 2.56 Å, where Lu had 8 O at 2.25 to 2.42 Å, and lies 0.3 Å off the site. At a charge of −4, it has 4 O at 2.10 to 2.13 Å, where Lu had 8 O at 2.25 to 2.42 Å (of which 4 O are now 2.70 to 3.31 Å away), and lies 1.0 Å off the site.", "At a charge of −1, DD-RSH-CAM leaves a force of 1.0 eV/Å, net of any in the perfect cell, on an atom, so that state might gain up to some tenths of an eV by relaxing.", "Places off the site weren't searched at a charge of +2, and so small an ion may lie lower at one. Only the nearest neighbours are listed, so longer bonds may be left out.", "Another form of this crystal is 3 meV per atom lower, so this one may be unstable to a distortion that this supercell can't hold."]}, "run_times": {"this_property": ["Our DFT code, r²SCAN DFPT permittivity and Born charges with their ground state (12 atoms, 75 k-points, further k-points of its own for the field's response): 12 s on 16 vCPUs (AMD EPYC).", "Our DFT code, RPA@r²SCAN dielectric matrix at one q-point with its ground state (12 atoms, 4 k-points, 1,274 empty bands, 150 eV screening cutoff): 20 s on 16 vCPUs (AMD EPYC).", "Our DFT code, DD-RSH-CAM single point (12 atoms, 45 k-points): 33 s on 16 vCPUs (AMD EPYC).", "Our DFT code, DD-RSH-CAM's screened stand-in single point with band energies (12 atoms, 45 k-points, bands at 4 k-points): 87 s on 16 vCPUs (AMD EPYC).", "Our DFT code, r²SCAN single point (12 atoms, 75 k-points): 8 s on 4 vCPUs (AMD EPYC).", "Our DFT code, HSE06 single point with band energies (12 atoms, 45 k-points, bands at 4 k-points): 45 s on 16 vCPUs (AMD EPYC).", "Our DFT code, r²SCAN single point with band energies (12 atoms, 147 k-points, bands at 4 k-points): 12 s on 4 vCPUs (AMD EPYC).", "Our DFT code, r²SCAN DFPT Γ-point phonons, permittivity and Born charges with their ground state (12 atoms, 75 k-points, further k-points of its own for the field's response): 20 s on 16 vCPUs (AMD EPYC).", "pydefect, finite-size charge corrections, 33 runs: 2 to 3 s each on 4 vCPUs (AMD EPYC), summing to 82 s.", "Its runs, timed or not, include those on the perfect crystal, and the semilocal search for the defect's structures."]}}